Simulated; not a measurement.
{"formula": "ScPd2Ag", "space_group": "P4/mmm", "property": "vacancy", "of": {"defect": "Sc vacancy", "charge": 0}, "method": {"name": "r²SCAN supercell, relaxed in a fixed cell", "program": "dft", "known_error": "In 25 pure metals the vacancy's energy was 0.3 eV from the measured one on average and up to 1.1 eV off; no alloy or metallic compound was checked, and of magnetic compounds only two oxides, whose O vacancies were 0.3 and 0.9 eV too high."}, "structure": {"cell": {"a": 4.134, "c": 3.801}, "sites": [["Sc", "1a", 0, 0, 0], ["Pd", "2e", 0, 0.5, 0.5], ["Ag", "1c", 0.5, 0.5, 0]], "relaxed_in": "r²SCAN", "starting_structure": "a calculated one from the Alexandria database"}, "values": {"formation_energy_with_its_atom_put_in_its_element_eV": null, "element_as": null, "change_of_net_moment_muB": null}, "ground_state": {"method": "r²SCAN", "program": "dft", "energy_above_hull_meV_per_atom": 11, "magnetic_order": "none"}, "notes_on_the_results": {"notes": ["Its energy isn't settled. It seems to shift the Fermi level of so small a supercell, which can make its energy far too high. In a supercell of 48 atoms that repeats every 9.6 Å, the calculation gave 2.11 eV for the vacancy, against hcp Sc (space group P6_3/mmc, ferromagnetic in r²SCAN, unlike the real metal; the moments lower that metal by about 40 meV per Sc atom). A lone vacancy's energy in this crystal may be very different, so nothing here counts as a value. A learned potential (PET-OMat) gave DFT its first guess."]}, "run_times": {"this_property": ["The learned potential PET-OMat, relaxations of a supercell with a vacancy (47 atoms, 1 defect position): 24 s on 16 vCPUs (Intel Xeon).", "r²SCAN relaxation in a fixed cell, 2 runs (3×3×3 k-mesh, 4 steps): 24 s (47 atoms) and 79 s (48 atoms) on 16 vCPUs.", "r²SCAN single point, 5 runs: from 30 s (4 atoms, 2,520 k-points) to 4.5 min (47 atoms, 210 k-points) on 16 vCPUs (Intel Xeon), summing to 9.6 min.", "r²SCAN single point (4 atoms, 324 k-points): 11 s on 4 vCPUs (Intel Xeon).", "Together these used 3.1 vCPU-hours.", "Its runs, timed or not, include those on the perfect crystal, but not any shared ones behind its element's energy."]}}